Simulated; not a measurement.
{"formula": "TlAlO2", "space_group": "Fd-3m", "property": "Seebeck coefficient against doping and temperature", "of": {"carriers": "electrons"}, "method": {"name": "Boltzmann equation at a constant relaxation time, on r²SCAN's bands with spin–orbit coupling", "program": "The DFT code and BoltzTraP2 26.3.1", "known_error": "In our only tests with gaps over 1 eV in r²SCAN, on three oxides and TiCoSb, whose gaps reach 2.2 eV, it fell short of all 14 measured coefficients, typically by a third."}, "notes": ["BoltzTraP2 interpolated the bands from 184 k-points that symmetry leaves distinct, and misses further points near the edges by about 1 meV.", "Each mass is that of one parabolic band with as many electrons and the same conductivity or Seebeck coefficient.", "While one sign of carrier conducts, the coefficient depends on how the relaxation time changes with energy, and not on its length. The second set of values has scattering in proportion to the density of states, which in doped crystals missed measurements by more, nearly always falling short, and sometimes had the wrong sign.", "Doping only moves the Fermi level in the static crystal's bands, which is crude at 10²¹ per cm³. Phonon drag and polarons are left out, and whether the crystal can be so doped or so heated isn't calculated.", "The remaining notes are on the crystal's structure and ground state.", "A real form can lie above another if it is made at high pressure or temperature. DFT can also misrank two forms, as r²SCAN puts rutile above anatase, and hcp Co above bcc.", "The gap in r²SCAN is typically 20 to 30% too narrow, by our tests.", "With spin–orbit coupling a gap in r²SCAN is usually too narrow, so it needn't be nearer the real one than the gap without."], "caution": "The crystal's structure or ground state is in some doubt; see the notes after the results.", "structure": {"origin_choice": 2, "cell": {"a": 7.997}, "sites": [["Tl", "8a", 0.125, 0.125, 0.125], ["Al", "8b", 0.375, 0.375, 0.375], ["O", "16d", 0.5, 0.5, 0.5]], "relaxed_in": "r²SCAN", "starting_structure": "a measured one from the Crystallography Open Database"}, "values": {"net_doping_per_cm3": [1e+18, 1e+19, 1e+20, 1e+21], "seebeck_coefficient_microvolt_per_K": {"300 K": [-392, -203, -66, -85], "600 K": [-491, -297, -136, -124], "900 K": [-584, -389, -221, -150]}, "seebeck_coefficient_with_scattering_by_density_of_states_microvolt_per_K": {"300 K": [-337, -154, -32, 63], "600 K": [-428, -234, -70, 40], "900 K": [-488, -292, -113, 13]}, "conductivity_over_relaxation_time_1e18_per_ohm_m_s": {"300 K": [0.058, 0.57, 4.9, 32], "600 K": [0.052, 0.51, 4.6, 30], "900 K": [0.044, 0.43, 3.9, 27]}, "fermi_level_above_the_conduction_band_bottom_eV": {"300 K": [-0.05, 0.02, 0.15, 0.43], "600 K": [-0.16, -0.04, 0.13, 0.39], "900 K": [-0.31, -0.13, 0.08, 0.34]}, "conductivity_mass_in_electron_masses": {"300 K": [0.49, 0.5, 0.57, 0.88], "600 K": [0.54, 0.55, 0.62, 0.94], "900 K": [0.64, 0.65, 0.72, 1.0]}, "seebeck_mass_in_electron_masses": {"300 K": [0.46, 0.46, 0.48, 3.0], "600 K": [0.49, 0.5, 0.57, 2.4], "900 K": [0.67, 0.69, 0.83, 2.0]}, "highest_power_factor_over_relaxation_time_1e10_W_per_m_K2_s": {"300 K": 23, "600 K": 46, "900 K": 61}, "doping_at_that_power_factor_per_cm3": {"300 K": 1e+21, "600 K": 1e+21, "900 K": 1e+21}, "seebeck_coefficient_at_that_power_factor_microvolt_per_K": {"300 K": -85, "600 K": -124, "900 K": -150}, "with_a_coefficient_of_at_least_100_microvolt_per_K": {"highest_power_factor_over_relaxation_time_1e10_W_per_m_K2_s": {"300 K": 2.6}, "doping_at_that_power_factor_per_cm3": {"300 K": 3e+19}, "seebeck_coefficient_at_that_power_factor_microvolt_per_K": {"300 K": -135}}, "gap_of_these_bands_eV": 2.01}, "ground_state": {"method": "r²SCAN", "program": "dft", "energy_above_hull_meV_per_atom": 58, "magnetic_order": "none"}, "notes_on_the_results": {"notes": ["The bands have a gap of 2.01 eV, against a gap of 2.64 eV without spin–orbit coupling.", "Within 0.3 eV of their bottom, the conduction bands have minima at Γ (one valley).", "The highest power factor is sought among the dopings of 10¹⁷ to 10²¹ per cm³ that give the coefficient the carriers' own sign, and leave the Fermi level within 0.5 eV of the gap. At 300, 600 and 900 K it is still rising at one of those limits. At 300 K its coefficient is under 100 μV/K in size, so the carriers' own conduction of heat would leave a poor thermoelectric.", "The remaining notes are on the crystal's structure and ground state.", "Its volume ends 7% larger than in the measured structure from which it began, which is beyond the usual error.", "The crystal's relaxation began in space group R-3m with 8 atoms in the primitive cell, and ended within 0.03 Å of the higher symmetry of space group Fd-3m.", "The crystal lies 58 meV per atom above another structure of this formula, one from Alexandria in space group R32."]}, "run_times": {"this_property": ["r²SCAN+SOC single point with band energies, 2 runs (8 atoms, 4×4×4 k-mesh): 9 s (bands at 44 k-points) and 20 s (bands at 160 k-points) on 16 vCPUs (Intel Xeon).", "r²SCAN+SOC single point with band energies (8 atoms, 4×4×4 k-mesh, bands at 16 k-points): 11 s on 4 vCPUs (Intel Xeon).", "BoltzTraP2, band interpolation and Boltzmann transport (8 atoms, 8 bands, 184 irreducible k-points): 6 s on 4 vCPUs (AMD EPYC).", "BoltzTraP2, band interpolation and search for valleys (8 atoms, 8 bands, 184 irreducible k-points): 4 s on 4 vCPUs (AMD EPYC).", "Together these used 9.1 vCPU-minutes."]}}